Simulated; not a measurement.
{"formula": "YCl4", "space_group": "C2/m", "property": "phonon spectrum", "method": {"name": "harmonic phonons by finite displacements in r²SCAN+rVV10", "program": "The DFT code for the forces and phonopy 4.13 for the interpolation, with our own scripts for the force constants and sums", "known_error": "In our tests of r²SCAN on insulators without moments, the highest optical frequency at Γ, without any longitudinal shift, was typically 1.3% from the measured one (91 crystals) and the entropy at 298 K 1.2% (62), with nine in ten within about 6 and 4%, but one soft polar mode was 30% too low."}, "notes": ["The force constants are from frozen waves at 6 distinct wavevectors, on a superlattice that is at least 13 Å across.", "The LO–TO splitting is from Born charges and ε∞ found by perturbation theory with r²SCAN.", "The sums over the modes are given whether or not the crystal survives to each temperature, and leave out anharmonicity and thermal expansion.", "An instability between the calculated wavevectors could be missed, as could a weak one to a uniform strain.", "The Debye temperature is that of a Debye spectrum with the same mean frequency, and can lie far from the usual one, which rests on the sound waves.", "Wavevectors q are in the reciprocal axes of the conventional cell. After ≡ comes the shortest equivalent one.", "The remaining notes are on the crystal's structure and ground state.", "The gap of a halide in r²SCAN+rVV10 is typically 25 to 35% too narrow, by our tests."], "caution": "Some of these results are doubtful; see the notes after them.", "structure": {"cell": {"a": 6.966, "b": 11.914, "c": 8.256, "beta": 98.83}, "sites": [["Y", "4g", 0, 0.1686, 0], ["Cl", "4i", 0.0864, 0, 0.8145], ["Cl", "4i", 0.3739, 0, 0.5434], ["Cl", "8j", 0.1551, 0.3137, 0.8171]], "relaxed_in": "r²SCAN+rVV10", "starting_structure": "a calculated one from the Open Quantum Materials Database"}, "values": {"has_imaginary_modes": null, "highest_frequency_cm-1": 535, "optical_frequencies_at_gamma_cm-1": [48, 48, 52, 53, 61, 67, 70, 85, 86, 90, 98, 100, 142, 144, 204, 207, 210, 212, 229, 230, 236, 255, 266, 273, 278, 293, 534], "frequencies_at_zone_boundary_cm-1": {"q = (1/2, 1/2, 1/2)": [11, 26, 32, 46, 55, 57, 58, 65, 66, 76, 87, 89, 89, 94, 96, 122, 142, 205, 211, 217, 218, 221, 250, 256, 261, 270, 271, 283, 291, 535], "q = (1, 0, 0) ≡ (0, 1, 0)": [13, 29, 39, 43, 50, 57, 62, 65, 67, 78, 81, 89, 90, 95, 97, 122, 143, 207, 210, 216, 221, 224, 241, 258, 258, 271, 271, 286, 297, 534], "q = (1/2, 1/2, 0)": [13, 29, 41, 43, 50, 52, 53, 68, 74, 76, 88, 89, 89, 90, 94, 122, 143, 205, 211, 217, 218, 222, 249, 256, 261, 268, 273, 283, 298, 534], "q = (1, 0, 1/2) ≡ (0, 1, 1/2)": [14, 20, 29, 46, 56, 56, 58, 59, 75, 82, 86, 89, 89, 92, 93, 124, 144, 207, 210, 217, 221, 223, 246, 257, 258, 267, 273, 286, 288, 534], "q = (0, 0, 1/2)": [16, 19, 21, 45, 46, 52, 54, 62, 69, 69, 79, 87, 88, 98, 99, 143, 144, 204, 207, 210, 213, 229, 230, 236, 255, 266, 272, 278, 316, 534]}, "dispersion_cm-1": {"(ζ, 0, 0)": {"ζ = 0": [0, 0, 0, 48, 48, 52, 53, 61, 67, 70, 85, 86, 90, 98, 105, 142, 144, 204, 207, 210, 212, 230, 236, 255, 266, 273, 278, 290, 297, 534], "ζ = 1/2*": [27, 30, 40, 41, 51, 55, 58, 61, 73, 76, 81, 82, 91, 93, 105, 118, 141, 203, 213, 215, 223, 223, 250, 254, 260, 261, 278, 285, 295, 534], "ζ = 1": [13, 29, 39, 43, 50, 57, 62, 65, 67, 78, 81, 89, 90, 95, 97, 122, 143, 207, 210, 216, 221, 224, 241, 258, 258, 271, 271, 286, 297, 534]}, "(0, ζ, 0)": {"ζ = 0": [0, 0, 0, 48, 48, 53, 53, 61, 67, 70, 85, 86, 90, 100, 103, 142, 144, 204, 207, 212, 216, 229, 230, 255, 266, 273, 278, 293, 296, 534], "ζ = 1/2*": [11, 14, 41, 42, 47, 52, 58, 61, 67, 69, 82, 83, 92, 99, 102, 134, 144, 207, 207, 215, 220, 222, 236, 255, 262, 273, 279, 286, 297, 534], "ζ = 1": [13, 29, 39, 43, 50, 57, 62, 65, 67, 78, 81, 89, 90, 95, 97, 122, 143, 207, 210, 216, 221, 224, 241, 258, 258, 271, 271, 286, 297, 534]}, "(0, 0, ζ)": {"ζ = 0": [0, 0, 0, 48, 49, 52, 53, 61, 67, 70, 85, 86, 90, 98, 100, 142, 144, 204, 207, 210, 212, 229, 230, 236, 255, 266, 273, 278, 316, 534], "ζ = 1/4*": [11, 13, 15, 47, 49, 52, 52, 62, 66, 71, 82, 87, 89, 98, 100, 142, 144, 204, 207, 210, 212, 229, 229, 236, 255, 266, 273, 278, 316, 534], "ζ = 1/2": [16, 19, 21, 45, 46, 52, 54, 62, 69, 69, 79, 87, 88, 98, 99, 143, 144, 204, 207, 210, 213, 229, 230, 236, 255, 266, 272, 278, 316, 534]}}, "density_of_states": {"bin_width_cm-1": 40, "percent_of_modes": [9, 25, 17, 6, 0, 18, 15, 7, 0, 0, 0, 0, 0, 3]}, "mean_frequency_cm-1": 157, "mean_frequency_by_element_cm-1": {"Y": 152, "Cl": 158}, "debye_temperature_of_the_mean_frequency_K": 300, "widest_gap_cm-1": 218, "branch_groups": [{"branches": 17, "range_cm-1": [0, 145], "kinetic_energy_percent": {"Cl": 79, "Y": 21}}, {"branches": 12, "range_cm-1": [201, 316], "kinetic_energy_percent": {"Cl": 80, "Y": 20}}, {"branches": 1, "range_cm-1": [534, 535], "kinetic_energy_percent": {"Cl": 100}}], "zero_point_energy_meV_per_atom": 29.1, "vibrational_free_energy_meV_per_atom": {"50 K": 27, "100 K": 20, "200 K": -6, "298 K": -43, "600 K": -199, "1000 K": -465}, "vibrational_entropy_J_per_K_mol_atoms": {"50 K": 8.6, "100 K": 18.0, "200 K": 31.5, "298 K": 40.5, "600 K": 57.3, "1000 K": 69.9}, "isochoric_heat_capacity_J_per_K_mol_atoms": {"50 K": 10.4, "100 K": 16.7, "200 K": 21.8, "298 K": 23.3, "600 K": 24.5, "1000 K": 24.8}, "isochoric_specific_heat_at_298_K_J_per_g_K": 0.506, "mean_on_site_force_constant_N_per_m": {"Y": 171, "Cl": 81}, "rms_displacement_along_one_axis_at_298_K_Å": null, "rms_displacement_along_one_axis_at_0_K_Å": null, "rms_displacement_by_axis_at_298_K_Å": null}, "ground_state": {"method": "r²SCAN+rVV10", "program": "dft", "energy_above_hull_meV_per_atom": 57, "magnetic_order": "none"}, "notes_on_the_results": {"notes": ["No mode is imaginary at the wavevectors that were calculated. Between them the interpolation dips to 8i cm⁻¹ in a few modes, which is probably its own error. Calculated directly at q = (1/8, 3/8, 1/4), where it gave 7i, the lowest mode is 10 cm⁻¹.", "The mode of 11 cm⁻¹ at q = (1/2, 1/2, 1/2) is within the calculation's noise of zero, and so might be imaginary.", "The optical frequencies at Γ are without the shift of the longitudinal modes, which takes none above the highest.", "The zone's boundary is listed only where a wave doubles the cell. The softest mode there has 64% of its kinetic energy on Cl and 36% on Y. Cl moves furthest.", "The displacements are unsettled and may be far off, and the sums at 50 to 200 K are less sure than the rest, since they rest on the longest waves, which the interpolation makes too soft.", "The dispersion's lines are in the reciprocal axes of the conventional cell, and run from Γ up to the wave that doubles the primitive cell. A point with * is interpolated, which is least sure for the lowest branches, and can make a real mode imaginary. At ζ = 0 the longitudinal modes have their shift for that direction. Here the interpolation may well make the lowest modes too soft."]}, "run_times": {"this_property": ["r²SCAN+rVV10 single point, 2 runs (10 atoms): 21 s (4×4×4 k-mesh) and 33 s (72 k-points) on 4 vCPUs (Intel Xeon).", "r²SCAN+rVV10 single point, 92 runs: from 6 s (10 atoms, 4×4×4 k-mesh) to 2.2 min (80 atoms, 9 k-points) on 16 vCPUs, summing to 44 min.", "r²SCAN DFPT permittivity and Born charges with their ground state (10 atoms, 30 k-points, further k-points of its own for the field's response): 19 s on 16 vCPUs (Intel Xeon).", "phonopy, phonon spectrum and thermal properties from given force constants (10 atoms): 2 s on 4 vCPUs (AMD EPYC).", "phonopy, phonon density of states from given force constants (10 atoms): 1 s on 4 vCPUs (AMD EPYC).", "phonopy, phonon dispersion from given force constants (10 atoms): 1 s on 4 vCPUs (AMD EPYC).", "Together these used 12 vCPU-hours."]}}